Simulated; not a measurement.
{"formula": "CuGeON", "space_group": "Pmc2_1", "property": "refractive index and optical absorption", "method": {"name": "r²SCAN by independent particles, moved to HSE06's gap, without excitons, local fields, phonons or spin–orbit coupling", "program": "dft", "known_error": "In our tests on 54 crystals with direct gaps over 1.2 eV, it missed the refractive index measured below the gap by 3% on average, while Abbe numbers were about a quarter too high, and absorption near the edge was often only half the measured."}, "notes": ["The onsets share the error of HSE06's gap. In our tests on 80 compounds of Cu or Ag, HSE06 missed the measured gap by 0.35 eV on average, and was usually too narrow.", "Coordinates of k are in the reciprocal axes of the conventional cell.", "The remaining notes are on the crystal's structure and ground state.", "r²SCAN puts Cu's and Ag's filled d levels too high, so such a compound's gap is typically 0.6 to 1.1 eV too narrow, and can close."], "values": {"refractive_index_at_long_wavelengths": 2.16, "electronic_permittivity": 4.68, "refractive_index_at_589_nm": 2.27, "refractive_index_at_589_nm_by_polarisation": {"along a": 2.41, "along b": 2.11, "along c": 2.27}, "birefringence_at_long_wavelengths": 0.214, "birefringence_at_589_nm": 0.302, "abbe_number": null, "onset_of_direct_absorption_at_1_per_μm_eV": 3.16, "onset_above_band_gap_eV": 0.85, "onset_of_direct_absorption_at_10_per_μm_eV": 3.68, "direct_absorption_at_589_nm_per_μm": 0, "efficiency_of_an_ideal_solar_cell_0.5_μm_thick_by_direct_absorption_percent": 3.7}, "structure": {"cell": {"a": 3.066, "b": 6.745, "c": 5.1}, "sites": [["Cu", "2a", 0, 0.0112, 0], ["Ge", "2b", 0.5, 0.3512, 0.3187], ["O", "2b", 0.5, 0.4207, 0.6531], ["N", "2a", 0, 0.2054, 0.2626]], "relaxed_in": "r²SCAN", "starting_structure": "a calculated one from the Open Quantum Materials Database"}, "ground_state": {"method": "r²SCAN", "program": "dft", "energy_above_hull_meV_per_atom": 102, "magnetic_order": "none"}, "notes_on_the_results": {"notes": ["Every transition is moved up by 1.00 eV, which makes the least direct gap 2.70 eV, as in HSE06. The band gap in HSE06 is 2.31 eV, and without phonons nothing is absorbed between the two.", "The transition across r²SCAN's least direct gap, at the zone-boundary point k = (0.5, 0.5, 0), is forbidden or nearly so: its Kane energy 2|p|²/m is under 0.01 eV. The first transition at that point whose mean Kane energy is 1 eV or more lies 0.95 eV higher.", "Direct absorption that is under 1 per μm, but can still matter in a thick piece, begins at the least direct gap of 2.70 eV.", "Some polarisation reaches 1 per μm at 2.98 eV, and at 3.93 eV all of them do, a spread of 0.94 eV. By axis, it is first reached at 3.60 eV along a, 3.93 eV along b and 2.98 eV along c.", "Up to 10 eV, the mean ε₂, smoothed, has peaks of 4.5 at 4.8 eV, 4.2 at 5.9 eV and 3.8 at 7.9 eV.", "The mean index rises by 0.0919 from 656 to 486 nm, for an Abbe number of 13.8, which doesn't count, since the crystal absorbs at or near those wavelengths.", "Sunlight (AM1.5G) offers 8.8 mA/cm² above the band gap of 2.31 eV, of which a film 500 nm thick on a mirror, with no reflection at its front, absorbs 2.1 by direct transitions. With only the radiative loss of a perfect absorber with that gap, a film's efficiency would be 3.7%. With so indirect a gap a real film also absorbs with a phonon's help, as silicon does, and could be far more efficient."]}, "run_times": {"this_property": ["HSE06 single point with band energies (8 atoms, 144 k-points, bands at 1 k-point): 17 s on 16 vCPUs (AMD EPYC).", "r²SCAN single point with independent-particle optics, 2 runs (8 atoms, 144 k-points): 16 s (1 k-point for the optics, 12 empty bands) and 2.4 min (24 empty bands) on 4 vCPUs (AMD EPYC).", "Together these used 15 vCPU-minutes."]}}